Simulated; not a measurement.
{"series": "Loss of H from MHMe as a radical, in the gas", "what_changes": "the central atom, M", "about": "These values are gathered from the members' own records, and the series may have further members that aren't given here. A pair of members is compared in the methods that have both. The methods disagree on it if two put it in opposite orders, each by more than any stated margin, and it's otherwise too close to tell if one is within that margin. Signs are counted likewise. A percentage is null where the mean size is within the margin. Agreement between methods doesn't show that they're right.", "quantities": [{"quantity": "the reaction's enthalpy at 298 K, in kJ/mol", "methods_and_checks": ["Single points, in Gaussian bases, on PBE0-D3(BJ) structures, with shared vibrational and spin–orbit terms. CCSD(T) is in a triple-zeta basis, with MP2's correction to quadruple zeta. A member may never have been made. The check that follows covers only the members that are marked as within it. On 36 measured main-group bond enthalpies (nearly all to H, halogens or alkyls, and none of them to Ga or In), ωB97M-V is off by a mean of 10 kJ/mol (3.1%), and passes the marks that were set beforehand."], "members": [{"member": "ZnHMe", "note": "It's within the check.", "ωB97M-V": 335.1, "PBE0-D3(BJ)": 317.2, "r²SCAN-D4": 325.2, "ωB97M(2)": 335.3, "CCSD(T)": 341.0}, {"member": "SeHMe", "note": "It's within the check.", "ωB97M-V": 309.3, "PBE0-D3(BJ)": 305.6, "r²SCAN-D4": 308.7, "ωB97M(2)": 315.5, "CCSD(T)": 315.8}, {"member": "TeHMe", "note": "It's within the check. TeMe has a degenerate ground state, whose spin–orbit lowering (about 22 kJ/mol to first order) is treated only roughly, and may be missed in part or wholly. Every method shares that error.", "ωB97M-V": 262.4, "PBE0-D3(BJ)": 259.4, "r²SCAN-D4": 261.2, "ωB97M(2)": 268.1, "CCSD(T)": 268.5}], "agreement": {"margin": 4.0, "all methods": {"on_each_member's_sign": {"agree": 3, "disagree": 0}, "on_each_pair's_order": {"agree": 3, "disagree": 0}}, "PBE0-D3(BJ) against ωB97M-V": {"on_each_member's_sign": {"agree": 3, "disagree": 0}, "on_each_pair's_order": {"agree": 3, "disagree": 0}, "mean_difference": -8.2, "mean_absolute_difference_as_percent_of_the_mean_size": 2.7, "mean_absolute_difference_in_changes_between_members_as_percent_of_their_mean_size": 20.5}, "r²SCAN-D4 against ωB97M-V": {"on_each_member's_sign": {"agree": 3, "disagree": 0}, "on_each_pair's_order": {"agree": 3, "disagree": 0}, "mean_difference": -3.9, "mean_absolute_difference_as_percent_of_the_mean_size": 1.3, "mean_absolute_difference_in_changes_between_members_as_percent_of_their_mean_size": 12.8}, "ωB97M(2) against ωB97M-V": {"on_each_member's_sign": {"agree": 3, "disagree": 0}, "on_each_pair's_order": {"agree": 3, "disagree": 0}, "mean_difference": 4.03, "mean_absolute_difference_as_percent_of_the_mean_size": 1.3, "mean_absolute_difference_in_changes_between_members_as_percent_of_their_mean_size": 8.3}, "CCSD(T) against ωB97M-V": {"on_each_member's_sign": {"agree": 3, "disagree": 0}, "on_each_pair's_order": {"agree": 3, "disagree": 0}, "mean_difference": 6.17, "mean_absolute_difference_as_percent_of_the_mean_size": 2.0, "mean_absolute_difference_in_changes_between_members_as_percent_of_their_mean_size": 0.8}}}, {"quantity": "the length of the bond that breaks, in Å", "methods_and_checks": ["Relaxed in PBE0-D3(BJ), in the DFT code. On 33 measured gas-phase bond lengths, PBE0-D3(BJ) is off by a mean of 0.009 Å (0.5%), and passes the marks that were set beforehand."], "members": [{"member": "ZnHMe", "PBE0-D3(BJ)": 1.526}, {"member": "SeHMe", "PBE0-D3(BJ)": 1.466}, {"member": "TeHMe", "PBE0-D3(BJ)": 1.658}]}]}